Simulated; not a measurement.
{"formula": "Ba2In5Ga3", "space_group": "P-4m2", "property": "optical response and colour of a metal", "method": {"name": "r²SCAN", "program": "dft", "known_error": "In our tests on 21 metals, its reflectance near 633 nm missed the measured one by 4 percentage points in the median, but by 19 to 28 in copper, TiN and AuAl₂, and in an earlier test by 38 in VN."}, "notes": ["The spectrum is that of independent particles, without local fields or spin–orbit coupling. The free electrons' damping isn't calculated, but taken as 0.1 eV. The transitions between bands are smeared by 0.1 eV, and their lifetimes, which would smooth peaks and dips, are left out.", "A reflectance is a flat surface's at normal incidence, and the colour is that of its mirror reflection in daylight. They and ε are means over polarisations. The film is free-standing and has that mean ε, and the sunlight is AM1.5G. The sphere is far smaller than the wavelength, and a value for a range is a mean over photon energy. The dip is the lowest clear local minimum from 390 to 750 nm, and its place is only rough.", "The lowest plasmon is taken as the first energy at which ε₁ rises through zero with an ε₂ under 2, or under 5 if that zero is sharp. The strongest peak of energy loss can lie far higher. Over 8 eV ε₁ often grazes zero, so the plasmon can be many eV wide, and another zero could have counted. Its energy hasn't been tested against measurement."], "values": {"unscreened_plasma_energy_of_free_electrons_eV": 3.58, "least_unscreened_plasma_energy_over_polarisations_eV": 1.94, "polarisation_of_plasmon_and_onset": "across c", "lowest_plasmon_eV": 10.98, "interband_onset_eV": null, "reflectance_percent": {"450 nm": 64, "550 nm": 59, "633 nm": 58, "650 nm": 59}, "permittivity_at_633_nm": {"ε1": -1.0, "ε2": 26}, "dip_in_reflectance": {"wavelength_nm": 620, "reflectance_percent": 58}, "interband_ε2": {"0.5 eV": 53, "0.75 eV": 38, "1 eV": 27, "1.25 eV": 30, "1.5 eV": 29, "2 eV": 26, "3 eV": 15, "5 eV": 4.4}, "plasmonic_quality_−ε1/ε2_at_633_nm": 0.04, "colour_CIELAB": {"L*": 82, "a*": 0, "b*": -4, "C*": 4}, "sunlight_absorbed_by_an_opaque_piece_percent": 37, "daylight_through_a_10_nm_film_percent": 16, "width_of_hyperbolic_range_eV": 0.0, "absorption_of_a_small_sphere_in_water_um2_per_um3": {"400 to 700 nm": 12, "700 to 1350 nm": 4.7}, "mean_interband_ε2_from_800_to_2500_nm": 34}, "structure": {"cell": {"a": 4.838, "c": 11.608}, "sites": [["Ba", "2g", 0, 0.5, 0.2662], ["In", "1a", 0, 0, 0], ["In", "1b", 0.5, 0.5, 0], ["In", "1c", 0.5, 0.5, 0.5], ["In", "2g", 0, 0.5, 0.8509], ["Ga", "1d", 0, 0, 0.5], ["Ga", "2g", 0, 0.5, 0.6176]], "relaxed_in": "r²SCAN", "starting_structure": "a calculated one from the Alexandria database"}, "ground_state": {"method": "r²SCAN", "program": "dft", "energy_above_hull_meV_per_atom": 20, "magnetic_order": "none"}, "notes_on_the_results": {"notes": ["The free electrons' plasma energy is 3.58 eV (4.2 across c and 1.9 along c). The plasmon is given for light polarised across c, where the crystal conducts best. With the transitions between bands, the lowest plasmon lies at 10.98 eV, where that polarisation's ε₁ rises through zero and ε₂, with the free electrons' part, is 0.26.", "For light polarised across c, the ε₂ of the transitions between bands is already over 1 at 0.3 eV, the lowest energy that is looked at, so no onset is given. A clear window, in which it stays under 1 just above the plasmon, is looked for only where the plasmon lies under 5 eV.", "At 633 nm, by axis, ε is −2.0 + 24i across c and 0.92 + 29i along c.", "The absorption of a small sphere of it in water has no strong, clear peak between 0.5 and 5 eV, but rises to 108 μm² per μm³ by 5 eV. The sphere's plasmon needs ε₁ near −3.5 and a small ε₂.", "From 0.3 eV, the lowest energy that is looked at, to 2.08 eV, ε₁ is negative for one polarisation and positive for another. But to count as hyperbolic it has to be larger in size than ε₂ in both, and no such range is 0.05 eV wide. Within that stretch it comes nearest at 0.93 eV, where ε is −22 + 30i across c and 21 + 29i along c."]}, "run_times": {"this_property": ["r²SCAN single point with independent-particle optics (10 atoms, 256 k-points, 128-point k-mesh for the optics, 148 bands, k·p interpolation between the k-points): 2.4 min on 4 vCPUs (AMD EPYC)."]}}